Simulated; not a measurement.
{"formula": "Ag2HfS3", "space_group": "Cmce", "property": "phonon spectrum", "method": {"name": "harmonic phonons by finite displacements in r²SCAN", "program": "The DFT code for the forces and phonopy 4.13 for the interpolation, with our own scripts for the force constants and sums", "known_error": "In our tests of r²SCAN on insulators without moments, the highest optical frequency at Γ, without any longitudinal shift, was typically 1.3% from the measured one (91 crystals) and the entropy at 298 K 1.2% (62), with nine in ten within about 6 and 4%, but one soft polar mode was 30% too low."}, "notes": ["The force constants are from frozen waves at 6 distinct wavevectors, on a superlattice that is at least 13 Å across.", "The LO–TO splitting is from Born charges and ε∞ found by perturbation theory with r²SCAN.", "The sums over the modes are given whether or not the crystal survives to each temperature, and leave out anharmonicity and thermal expansion.", "An instability between the calculated wavevectors could be missed, as could a weak one to a uniform strain.", "The Debye temperature is that of a Debye spectrum with the same mean frequency, and can lie far from the usual one, which rests on the sound waves.", "The dispersion's lines are in the reciprocal axes of the conventional cell, and run from Γ up to the wave that doubles the primitive cell. A point with * is interpolated, which is least sure for the lowest branches, and can make a real mode imaginary. At ζ = 0 the longitudinal modes have their shift for that direction.", "Wavevectors q are in the reciprocal axes of the conventional cell.", "The values leave out spin–orbit coupling.", "The remaining notes are on the crystal's structure and ground state.", "r²SCAN puts Cu's and Ag's filled d levels too high, so such a compound's gap is typically 0.6 to 1.1 eV too narrow, and can close."], "caution": "Some of these results are doubtful; see the notes after them.", "values": {"has_imaginary_modes": null, "highest_frequency_cm-1": 346, "optical_frequencies_at_gamma_cm-1": [8, 25, 29, 34, 42, 45, 46, 48, 50, 50, 51, 52, 56, 56, 57, 57, 64, 66, 72, 73, 74, 77, 78, 85, 93, 93, 97, 97, 110, 119, 121, 122, 126, 157, 173, 179, 185, 188, 191, 196, 197, 205, 215, 220, 226, 227, 230, 231, 244, 245, 248, 259, 267, 267, 268, 270, 274, 277, 277, 286, 295, 305, 308, 310, 324, 328, 339, 339, 340], "frequencies_at_zone_boundary_cm-1": {"q = (0, 0, 1/2)": [17, 17, 18, 18, 23, 23, 44, 44, 47, 47, 47, 47, 52, 52, 55, 55, 57, 57, 63, 63, 63, 63, 70, 70, 76, 76, 90, 90, 95, 95, 105, 105, 120, 120, 125, 125, 166, 166, 184, 184, 188, 188, 193, 193, 217, 217, 225, 225, 232, 232, 234, 234, 246, 246, 268, 268, 272, 272, 274, 274, 276, 276, 303, 303, 308, 308, 317, 317, 335, 335, 340, 340], "q = (1, 0, 0)": [27, 30, 34, 35, 39, 41, 46, 47, 48, 50, 54, 54, 54, 56, 57, 57, 58, 58, 62, 63, 63, 66, 67, 68, 81, 84, 85, 94, 99, 100, 107, 108, 112, 116, 120, 132, 163, 185, 187, 187, 188, 194, 201, 208, 210, 211, 215, 220, 228, 238, 240, 243, 254, 259, 263, 265, 265, 266, 269, 274, 279, 283, 286, 291, 296, 306, 317, 319, 322, 324, 346, 346], "q = (1/2, 1/2, 0)": [33, 33, 39, 39, 42, 42, 44, 44, 46, 46, 50, 50, 50, 50, 54, 54, 56, 56, 63, 63, 65, 65, 69, 69, 87, 87, 88, 88, 101, 101, 108, 108, 110, 110, 131, 131, 166, 166, 187, 187, 195, 195, 203, 203, 206, 206, 224, 224, 227, 227, 239, 239, 255, 255, 258, 258, 275, 275, 281, 281, 283, 283, 287, 287, 310, 310, 313, 313, 331, 331, 335, 335], "q = (1, 0, 1/2)": [33, 33, 36, 36, 42, 42, 44, 44, 47, 47, 49, 49, 55, 55, 58, 58, 61, 61, 65, 65, 66, 66, 66, 66, 80, 80, 91, 91, 99, 99, 111, 111, 112, 112, 126, 126, 172, 172, 191, 191, 192, 192, 198, 198, 210, 210, 226, 226, 230, 230, 239, 239, 256, 256, 258, 258, 263, 263, 280, 280, 286, 286, 290, 290, 293, 293, 319, 319, 323, 323, 346, 346], "q = (1/2, 1/2, 1/2)": [34, 34, 39, 39, 41, 41, 44, 44, 45, 45, 48, 48, 51, 51, 56, 56, 56, 56, 64, 64, 65, 65, 69, 69, 86, 86, 88, 88, 101, 101, 108, 108, 110, 110, 130, 130, 172, 172, 180, 180, 195, 195, 199, 199, 212, 212, 223, 223, 228, 228, 239, 239, 254, 254, 258, 258, 273, 273, 279, 279, 284, 284, 291, 291, 308, 308, 313, 313, 333, 333, 334, 334]}, "dispersion_cm-1": {"(ζ, 0, 0)": {"ζ = 0": [0, 0, 0, 8, 25, 29, 34, 42, 45, 46, 48, 50, 50, 51, 52, 56, 56, 57, 57, 64, 66, 73, 74, 74, 77, 78, 85, 93, 93, 97, 97, 110, 119, 121, 122, 126, 157, 179, 185, 188, 191, 196, 197, 200, 205, 215, 226, 227, 230, 231, 244, 245, 248, 259, 267, 267, 268, 270, 274, 275, 277, 286, 295, 295, 305, 308, 310, 323, 328, 339, 340, 340], "ζ = 1/2*": [17, 24, 27, 36, 38, 38, 41, 43, 45, 46, 50, 50, 52, 53, 54, 57, 57, 58, 59, 67, 70, 70, 72, 73, 74, 83, 86, 86, 92, 97, 102, 107, 119, 120, 121, 128, 160, 181, 186, 189, 195, 196, 203, 206, 209, 215, 219, 222, 226, 231, 238, 247, 249, 253, 264, 268, 268, 269, 275, 276, 279, 282, 291, 297, 300, 301, 313, 320, 325, 331, 344, 345], "ζ = 1": [27, 30, 34, 35, 39, 41, 46, 47, 48, 50, 54, 54, 54, 56, 57, 57, 58, 58, 62, 63, 63, 66, 67, 68, 81, 84, 85, 94, 99, 100, 107, 108, 112, 116, 120, 132, 163, 185, 187, 187, 188, 194, 201, 208, 210, 211, 215, 220, 228, 238, 240, 243, 254, 259, 263, 265, 265, 266, 269, 274, 279, 283, 286, 291, 296, 306, 317, 319, 322, 324, 346, 346]}, "(0, ζ, 0)": {"ζ = 0": [0, 0, 0, 8, 25, 29, 34, 42, 45, 46, 48, 50, 50, 51, 52, 56, 56, 57, 57, 64, 66, 72, 73, 74, 77, 78, 85, 93, 93, 97, 97, 110, 119, 121, 122, 126, 157, 173, 179, 185, 188, 196, 197, 205, 210, 220, 222, 226, 227, 231, 244, 245, 248, 259, 266, 267, 267, 270, 274, 277, 277, 286, 295, 305, 308, 309, 310, 325, 328, 339, 339, 340], "ζ = 1/2*": [33, 33, 34, 35, 37, 41, 46, 47, 48, 48, 50, 51, 52, 53, 56, 58, 59, 61, 62, 63, 65, 66, 68, 68, 70, 72, 94, 94, 98, 100, 107, 109, 115, 118, 129, 130, 164, 173, 189, 192, 193, 194, 197, 202, 206, 208, 219, 219, 229, 230, 238, 240, 252, 253, 259, 264, 271, 274, 276, 280, 281, 283, 291, 292, 306, 310, 315, 317, 331, 331, 332, 338], "ζ = 1": [27, 30, 34, 35, 39, 41, 46, 47, 48, 50, 54, 54, 54, 56, 57, 57, 58, 58, 62, 63, 63, 66, 67, 68, 81, 84, 85, 94, 99, 100, 107, 108, 112, 116, 120, 132, 163, 185, 187, 187, 188, 194, 201, 208, 210, 211, 215, 220, 228, 238, 240, 243, 254, 259, 263, 265, 265, 266, 269, 274, 279, 283, 286, 291, 296, 306, 317, 319, 322, 324, 346, 346]}, "(0, 0, ζ)": {"ζ = 0": [0, 0, 0, 8, 25, 29, 34, 42, 45, 46, 48, 50, 51, 52, 54, 56, 56, 57, 57, 64, 66, 72, 73, 74, 77, 78, 85, 93, 93, 97, 97, 112, 119, 121, 122, 126, 157, 173, 182, 185, 188, 191, 196, 197, 215, 219, 220, 226, 227, 230, 231, 244, 245, 248, 267, 267, 268, 270, 274, 277, 277, 284, 295, 305, 308, 310, 313, 323, 328, 339, 339, 340], "ζ = 1/4*": [9, 9, 14, 23, 26, 26, 31, 42, 45, 47, 48, 50, 51, 51, 55, 56, 57, 57, 59, 63, 67, 69, 70, 73, 75, 77, 88, 92, 94, 96, 100, 110, 119, 121, 123, 126, 160, 171, 182, 185, 188, 191, 192, 195, 215, 218, 225, 226, 226, 231, 232, 241, 245, 247, 267, 269, 270, 270, 274, 276, 277, 280, 298, 306, 307, 309, 314, 321, 331, 338, 339, 340], "ζ = 1/2": [17, 17, 18, 18, 23, 23, 44, 44, 47, 47, 47, 47, 52, 52, 55, 55, 57, 57, 63, 63, 63, 63, 70, 70, 76, 76, 90, 90, 95, 95, 105, 105, 120, 120, 125, 125, 166, 166, 184, 184, 188, 188, 193, 193, 217, 217, 225, 225, 232, 232, 234, 234, 246, 246, 268, 268, 272, 272, 274, 274, 276, 276, 303, 303, 308, 308, 317, 317, 335, 335, 340, 340]}}, "density_of_states": {"bin_width_cm-1": 20, "percent_of_modes": [0, 7, 17, 11, 6, 5, 3, 0, 3, 6, 5, 7, 5, 8, 6, 5, 4, 2]}, "mean_frequency_cm-1": 161, "mean_frequency_by_element_cm-1": {"Ag": 71, "Hf": 100, "S": 241}, "debye_temperature_of_the_mean_frequency_K": 309, "widest_gap_cm-1": 26, "branch_groups": [{"branches": 36, "range_cm-1": [0, 131], "kinetic_energy_percent": {"Ag": 62, "Hf": 30}}, {"branches": 36, "range_cm-1": [157, 346], "kinetic_energy_percent": {"S": 92}}], "zero_point_energy_meV_per_atom": 30.0, "vibrational_free_energy_meV_per_atom": {"50 K": 29, "100 K": 22, "200 K": -2, "298 K": -37, "600 K": -186, "1000 K": -444}, "vibrational_entropy_J_per_K_mol_atoms": {"50 K": 7.4, "100 K": 16.2, "200 K": 29.5, "298 K": 38.5, "600 K": 55.3, "1000 K": 67.9}, "isochoric_heat_capacity_J_per_K_mol_atoms": {"50 K": 9.8, "100 K": 16.1, "200 K": 21.7, "298 K": 23.3, "600 K": 24.5, "1000 K": 24.8}, "isochoric_specific_heat_at_298_K_J_per_g_K": 0.285, "mean_on_site_force_constant_N_per_m": {"Ag": 45, "Hf": 147, "S": 119}, "rms_displacement_along_one_axis_at_298_K_Å": null, "rms_displacement_along_one_axis_at_0_K_Å": null, "rms_displacement_by_axis_at_298_K_Å": null}, "structure": {"cell": {"a": 11.469, "b": 6.66, "c": 12.773}, "sites": [["Ag", "8e", 0.25, 0.1003, 0.25], ["Ag", "8f", 0, 0.0245, 0.1842], ["Hf", "8d", 0.337, 0, 0], ["S", "8f", 0, 0.1137, 0.623], ["S", "16g", 0.174, 0.1727, 0.8962]], "relaxed_in": "r²SCAN", "starting_structure": "a measured one from the Crystallography Open Database"}, "ground_state": {"method": "r²SCAN", "program": "dft", "energy_above_hull_meV_per_atom": 7, "magnetic_order": "none"}, "notes_on_the_results": {"notes": ["The mode of 8 cm⁻¹ at Γ is within the calculation's noise of zero, and so might be imaginary.", "The optical frequencies at Γ are without the shift of the longitudinal modes, which takes none above the highest.", "The zone's boundary is listed only where a wave doubles the cell. The softest mode there has 41% of its kinetic energy on Ag, 40% on Hf and 20% on S, and moves the atoms mostly along b.", "A mode at Γ or on the zone's boundary is too soft, beside the calculation's noise, to be sure of its frequency or that it's real, so the displacements are unsettled and may be far off, and the sums at 50 to 200 K are less sure than the rest."]}, "run_times": {"this_property": ["r²SCAN single point (24 atoms, 64 k-points): 44 s on 4 vCPUs (AMD EPYC).", "r²SCAN single point, 90 runs: from 25 s (24 atoms, 64 k-points) to 1.7 min (48 atoms, 32 k-points) on 16 vCPUs (AMD EPYC), summing to 94 min.", "r²SCAN DFPT permittivity and Born charges with their ground state (24 atoms, 32 k-points, further k-points of its own for the field's response): 69 s on 16 vCPUs (AMD EPYC).", "phonopy, phonon spectrum and thermal properties from given force constants (24 atoms): 5 s on 4 vCPUs (AMD EPYC).", "phonopy, phonon density of states from given force constants (24 atoms): 2 s on 4 vCPUs (AMD EPYC).", "phonopy, phonon dispersion from given force constants (24 atoms): 2 s on 4 vCPUs (AMD EPYC).", "Together these used 26 vCPU-hours."]}}